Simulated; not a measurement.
{"formula": "Rb4Ac3BiS8", "space_group": "R-3m", "property": "refractive index and optical absorption", "method": {"name": "r²SCAN with spin–orbit coupling, by independent particles, with the shift that would give HSE06's gap without the coupling, and without excitons, local fields or phonons", "program": "dft", "known_error": "In our tests it missed 15 measured gaps of compounds of Tl, Pb or Bi by 0.4 eV on average, mostly too low, and eight refractive indices were 4% too high."}, "notes": ["Each transition is smeared by 0.1 eV, which limits how well an onset is placed.", "The remaining notes are on the crystal's structure and ground state.", "Without spin–orbit coupling, the gap in r²SCAN+rVV10 of a compound of Pb, Bi or Po can be far wider than the real one, as it is in PbTe and Bi₂Te₃.", "With spin–orbit coupling a gap in r²SCAN+rVV10 is usually too narrow, so it needn't be nearer the real one than the gap without."], "structure": {"cell": {"a": 8.722, "c": 22.906}, "sites": [["Rb", "3a", 0, 0, 0], ["Rb", "9e", 0.5, 0, 0], ["Bi", "3b", 0, 0, 0.5], ["Ac", "9d", 0.5, 0, 0.5], ["S", "6c", 0, 0, 0.2364], ["S", "18h", 0.1615, 0.8385, 0.5684]], "relaxed_in": "r²SCAN+rVV10", "starting_structure": "a calculated one from the Alexandria database"}, "values": {"refractive_index_at_long_wavelengths": 2.25, "electronic_permittivity": 5.05, "refractive_index_at_589_nm": 2.42, "refractive_index_at_589_nm_by_polarisation": {"across c": 2.48, "along c": 2.3}, "birefringence_at_long_wavelengths": 0.133, "birefringence_at_589_nm": 0.189, "abbe_number": 7.3, "onset_of_direct_absorption_at_1_per_μm_eV": 2.92, "onset_above_band_gap_eV": 0.02, "onset_of_direct_absorption_at_10_per_μm_eV": 2.98, "direct_absorption_at_589_nm_per_μm": 0, "efficiency_of_an_ideal_solar_cell_0.5_μm_thick_by_direct_absorption_percent": 5.6}, "ground_state": {"method": "r²SCAN+rVV10", "program": "dft", "energy_above_hull_meV_per_atom": 7, "magnetic_order": "none"}, "notes_on_the_results": {"notes": ["Every transition is moved up by 0.37 eV, which without the coupling would make the least direct gap 3.60 eV, as in HSE06. The coupling narrows r²SCAN's least direct gap by 0.68 eV, to 2.55 eV, which the shift makes 2.92 eV. It narrows r²SCAN's band gap by 0.57 eV, and the same change turns the 3.47 eV in HSE06 into 2.90 eV. The calculated cell is nearly 4 copies of a smaller one, whose bands it folds together, so the least direct gap here may be an indirect gap of that smaller cell.", "All polarisations reach 1 per μm together, at 2.92 eV.", "Up to 10 eV, the mean ε₂, smoothed by 0.1 eV, has peaks of 3.3 at 3.1 eV, 4.6 at 3.7 eV, 6.1 at 5.1 eV and 5.6 at 7.7 eV.", "Sunlight (AM1.5G) offers 2.4 mA/cm² above the band gap of 2.90 eV, of which a film 500 nm thick on a mirror, with no reflection at its front, absorbs 2.3. With only the radiative loss of a perfect absorber with that gap, a film's efficiency would be 5.6%.", "Without the coupling, by the same functional and shift, absorption would reach 1 per μm at 3.60 eV, which is 0.13 eV above its band gap of 3.47 eV; the spread between polarisations would be 0.13 eV; the index at 589 nm would be 2.35; the Abbe number would be 12.1; a film's efficiency would be 0.8%."]}, "run_times": {"this_property": ["r²SCAN single point, 2 runs (16 atoms): 21 s (25 k-points) and 45 s (108 k-points) on 4 vCPUs (Intel Xeon).", "r²SCAN single point with band energies, 2 runs (16 atoms, 25 k-points): 17 s (bands at 45 k-points) and 18 s (bands at 37 k-points) on 16 vCPUs (Intel Xeon).", "r²SCAN single point with band energies (16 atoms, 25 k-points, bands at 7 k-points): 27 s on 4 vCPUs (Intel Xeon).", "HSE06 single point with band energies (16 atoms, 16 k-points, bands at 4 k-points): 35 s on 32 vCPUs (Intel Xeon).", "r²SCAN+SOC single point with band energies (16 atoms, 25 k-points, with a search for the band edges over many further k-points): 10 min on 16 vCPUs (Intel Xeon).", "r²SCAN+SOC single point with independent-particle optics (16 atoms, 4×4×4 k-mesh, 12×12×12 k-mesh for the optics, 248 empty bands): 77 min on 32 vCPUs (Intel Xeon).", "r²SCAN single point with independent-particle optics (16 atoms, 4×4×4 k-mesh, 12×12×12 k-mesh for the optics, 124 empty bands): 5.2 min on 16 vCPUs (Intel Xeon).", "r²SCAN single point with independent-particle optics (16 atoms, 50 k-points, 124 empty bands, k·p interpolation between the k-points): 22 min on 4 vCPUs (Intel Xeon).", "Together these used 47 vCPU-hours."]}}